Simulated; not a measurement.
{"formula": "Ag3VSe4", "space_group": "Pmn2_1", "property": "effective masses", "method": {"name": "r²SCAN+rVV10 without spin–orbit coupling or phonons, as the bare bands' conductivity masses, averaged over each edge's carriers at 300 K", "program": "The DFT code and BoltzTraP2 26.3.1"}, "notes": ["A carrier's mass is the harmonic mean over directions.", "The distance to the next band is the least at one k-point, among the states within 0.1 eV of the edge.", "Coordinates of k are in the reciprocal axes of the conventional cell.", "The remaining notes are on the crystal's structure and ground state.", "r²SCAN+rVV10 puts Cu's and Ag's filled d levels too high, so such a compound's gap is typically 0.6 to 1.1 eV too narrow, and can close."], "caution": "Some of these results are doubtful; see the notes after them.", "values": {"electron_mass_mₑ": 2.3, "electron_masses_by_direction_mₑ": {"along c": 1.5, "along b": 2.8, "along a": 3.5}, "electron_density_of_states_mass_mₑ": 5.6, "effective_density_of_conduction_states_at_300_K_per_cm3": 3.3e+20, "conduction_bottom_at": "zone-boundary point k = (0.5, 0.5, 0.5)", "distance_to_the_next_conduction_band_eV": 0.0, "hole_mass_mₑ": 0.63, "hole_masses_by_direction_mₑ": {"along a": 0.51, "along b": 0.51, "along c": 1.2}, "hole_density_of_states_mass_mₑ": 0.66, "effective_density_of_valence_states_at_300_K_per_cm3": 1.3e+19, "valence_top_at": "zone-boundary point k = (0, 0.5, 0)", "distance_to_the_next_valence_band_eV": 0.52}, "structure": {"cell": {"a": 7.985, "b": 7.068, "c": 7.009}, "sites": [["Ag", "2a", 0, 0.1456, 0], ["Ag", "4b", 0.2518, 0.3169, 0.489], ["V", "2a", 0, 0.8207, 0.5173], ["Se", "2a", 0, 0.1245, 0.6302], ["Se", "2a", 0, 0.8242, 0.1932], ["Se", "4b", 0.2367, 0.6658, 0.6216]], "relaxed_in": "r²SCAN+rVV10", "starting_structure": "a calculated one from the Alexandria database"}, "ground_state": {"method": "r²SCAN+rVV10", "program": "dft", "energy_above_hull_meV_per_atom": 59, "magnetic_order": "none"}, "notes_on_the_results": {"notes": ["Two bands meet at the conduction bottom, to within 5 meV.", "The gap of these bands, 0.52 eV, is well under HSE06's with spin–orbit coupling, 1.02, so their edges may be other states than the real ones, or have other shapes."], "on_the_method": {"known_error": "These bands' gap is far from HSE06's, which our tests don't cover, and a light band's mass can then be off by a factor of two or more."}}, "run_times": {"this_property": ["r²SCAN+rVV10 single point with band energies, 6 runs (16 atoms, 72 k-points): from 10 s (bands at 31 k-points) to 92 s (bands at 253 k-points) on 16 vCPUs, summing to 4.8 min.", "BoltzTraP2, band interpolation and Boltzmann transport (16 atoms, 6 bands, 503 irreducible k-points): 14 s on 4 vCPUs (AMD EPYC).", "Together these used 79 vCPU-minutes."]}}